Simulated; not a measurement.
{"formula": "Rb2ZnU2S6", "space_group": "C2/m", "property": "magnetic ground state among collinear orders", "method": {"name": "r²SCAN+rVV10", "program": "dft", "known_error": "On compounds of Ce, Yb and the actinides in our tests, it told rightly whether a magnet has a net moment or is an antiferromagnet in 29 of 41, and gave moments to 30 of 43 that have no magnetic order. Its competing phases and elements may have used any of our builds. Put on one zero, their energies agreed within 0.13 meV per atom in nine of ten, but about one magnetic run in fifty ended in another state."}, "notes": ["The moments are spins alone, and a site's is that within a sphere whose radius is about 0.4 of its atom's shortest bond.", "A label such as S1 counts that element's sites, in the structure's order.", "The values with spin–orbit coupling rest on a further run, with no atom moved and the spins started along c. All the others leave it out. A small change in an actinide's spin doesn't show that the coupling matters little.", "The polarisation is averaged over about 0.1 eV.", "A partly filled 5f shell has several states in r²SCAN, and a calculation can end in one that is up to 0.1 eV per atom above the lowest, with another gap and another ranking of the magnetic orders.", "The moments on uranium are the spins alone, without the orbital moment, which opposes the spin and is usually as large or larger. The real moments on uranium, and their order, may be quite different, or they may vanish.", "r²SCAN+rVV10 can give a metal moments that are too large, or that the real one lacks, and can choose the wrong order."], "caution": "Some of these results are doubtful; see the notes after them.", "values": {"magnetic_order": "ferromagnetic", "kind_of_order_is_decided_in_this_method": false, "net_moment_μB_per_formula_unit": 4.0, "magnetisation_T": 0.15, "site_moments_μB": {"U": 1.91, "S1": -0.05, "S2": -0.07}, "spin_polarisation_at_fermi_level_percent": 100, "whole_band_gap_of_the_insulating_spin_eV": 3.1, "with_spin_orbit": {"sizes_of_spin_moments_μB": {"U": 1.77}, "net_spin_moment_μB_per_formula_unit": 3.77}, "without_it_on_the_same_k_points": {"sizes_of_spin_moments_μB": {"U": 1.91}, "net_spin_moment_μB_per_formula_unit": 4.0}, "list_of_orders": [{"order": "parallel spins", "energy_meV_per_magnetic_atom": 0}, {"order": "spins opposed in none of the U–U pairs at 3.92 Å, none at 4.02 Å and all at 8.09 Å", "energy_meV_per_magnetic_atom": 0.0}, {"order": "spins opposed in half of the U–U pairs at 3.92 Å, none at 4.02 Å and none at 8.09 Å", "energy_meV_per_magnetic_atom": 14.3}, {"order": "spins opposed in half of the U–U pairs at 3.92 Å, none at 4.02 Å and all at 8.09 Å", "energy_meV_per_magnetic_atom": 14.3}, {"order": "spins opposed in all of the U–U pairs at 3.92 Å, all at 4.02 Å and all at 8.09 Å", "energy_meV_per_magnetic_atom": 79}]}, "structure": {"cell": {"a": 6.668, "b": 12.156, "c": 8.089, "beta": 105.84}, "sites": [["Rb", "4g", 0, 0.1564, 0], ["Zn", "2c", 0, 0, 0.5], ["U", "4h", 0, 0.3346, 0.5], ["S", "4i", 0.2419, 0, 0.3329], ["S", "8j", 0.2338, 0.1758, 0.6934]], "relaxed_in": "r²SCAN+rVV10", "starting_structure": "a calculated one from the Alexandria database"}, "ground_state": {"method": "r²SCAN+rVV10", "program": "dft", "energy_above_hull_meV_per_atom": 99}, "notes_on_the_results": {"notes": ["By their coarse meshes of k-points, the list's energies can be several meV off.", "The magnetic order is undecided, since the lowest states are too close to rank with confidence. One of them has opposed spins and no net moment, and the values are for another.", "This is the lowest state found from 13 collinear starts. The list's distances and energies, per U, are from rougher runs with fewer k-points, on the structure relaxed from parallel spins. With the full k-points, and relaxed only where that promised a gain, the best other state lies within 0.1 meV per U of it. The list leaves out further states, from +30 up.", "It is a half-metal, with its gap in the minority spin. r²SCAN puts the filled 5f levels of uranium too high and the empty ones too low, which can close a gap, and then makes its magnetic order and spin polarisation unreliable.", "The ground state's bands, in r²SCAN+rVV10, touch or overlap only slightly, and that functional can close a real gap."]}}